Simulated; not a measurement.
{"property": "capture of carriers at a defect's level", "host": "rutile GeO₂", "formula": "GeO2", "space_group": "P4_2/mnm", "defect": "vanadium (V, which isn't a vacancy) on a site of Ge", "symbol": "V_Ge", "level": "(+1/0)", "series": ["Capture at the levels of V_Ge in rutile GeO₂", "Capture at the (+1/0) level of V_Ge in rutile GeO₂, alone and with a neighbouring defect", "Capture at the (+1/0) level of defects on a site of Ge in rutile GeO₂", "Capture at the (+1/0) level of V on a cation's site, in several hosts"], "method": "Every value is calculated by DFT, and not measured, in our plane-wave PAW DFT code. Each is under its method's name: the screened hybrid HSE06; DD-r²SCAN, which is r²SCAN with a share of 1/ε∞ = 0.249 of unscreened exact exchange; the middle-range hybrid HISS; or plain r²SCAN, whose gap is too narrow. The cell has 144 sites, on r²SCAN's lattice, with one mean-value k-point and smooth cutoffs centred on 510 eV (HSE06 and HISS) and 540 eV (DD-r²SCAN and r²SCAN). Each charge's start came from a search of many sites, shapes and spins in r²SCAN and HSE06. HSE06 relaxed those starts. To find two states that a downhill path joins, one charge's structure is then given the other charge and relaxed. Each method relaxed both states at those spins, and followed each along the line through the minima, with closed shells kept unpolarised. Lower electronic states were searched for at both minima's structures, and not at the other points. The points take a looser SCF tolerance than the default, which moved a test's energy by under 0.2 meV. Where the carrier leaves its orbital on the defect, the difference of the two curves is extended as a straight line. Levels have Kumagai and Oba's correction (Phys. Rev. B 89, 195205), and count from that method's own band edges. The ions beyond the cell are added, as a second vibration that a point charge displaces, to the relaxation energies, Huang–Rhys factors, light, barriers and cross-sections. Cross-sections follow Alkauskas, Yan and Van de Walle (Phys. Rev. B 90, 075202), on each method's anharmonic curves. All take HSE06's electron–phonon coupling with the bands within 26 meV of the edge, uncorrected for the cell's charge, and a point charge's Sommerfeld factor at HSE06's harmonic mean mass. That analysis is by our own code. There is no spin–orbit coupling, dispersion term, vibrational entropy or narrowing of the gap by vibrations.", "lab_check": {"result": "This kind missed most of the marks that were set before it was compared with measurements. Only its levels passed. The figures are HSE06's, mostly for Si, Ge and GaN, and no gate oxide or silicon nitride was checked.", "levels": "Passed in HSE06 and DD-r²SCAN, and missed in the other two. 55 of 57 were found, and missed by 0.13 eV on average (10% of the gap), and by up to 0.67. DD-r²SCAN's missed by 0.13, HISS's by 0.18 and r²SCAN's by 0.28. Differences within a host missed by 0.14 eV, which is 90% of their mean size, though those over 0.2 eV had the right sign in 93% of pairs. The only three in oxides (Ga₂O₃ and ZnO) were all about 0.4 eV too shallow (34 to 71% of their depth). HSE06's gaps of GaN and AlN are 8% too narrow, and the other hybrids' 5 to 16% too wide. Oxides' gaps may be further off.", "relaxation_energies": "Missed. 20 were too large by 0.17 eV on average (53% of the measured mean), as an offset and not a factor, and the other hybrids' were larger still. In GaN about 0.07 eV of that comes from how the measured ones are defined. Changes within a host were good to 28%, and those over 0.1 eV had the right sign in 96% of pairs. Ten phonon energies were 37% too low, largely as they leave out the ions beyond the cell.", "light": "Missed. All 16 energies were too low, by 0.45 eV on average (17%; DD-r²SCAN's missed by 12% and HISS's by 11%) and by up to 1.3 in ZnO, though changes over 0.2 eV within a host all had the right sign. Ten widths in GaN were within 11% on average, but their order was unreliable.", "cross_sections": "Missed badly. 30 of 44 got a value. The 16 that release under three times their relaxation energy were off by a median factor of 10, and by up to 10⁵. The other 14 were off by a median factor of about 6,000, and by up to 10¹⁰ or more, nearly all too low, as were all 7 at attractive centres.", "barriers": "Missed. The cross-sections' own had a value for only 11, which missed by 0.02 eV on average, or as much as their size. Of the 16 classical barriers on the curves, 8 were under 0.1 eV, and the rest were 0.12 to 2.3 eV. So a high barrier or a small cross-section here doesn't show that the real capture is slow."}, "known_error": "A random sample, of 69 levels of 25 defects, was repeated in HSE06 in a cell about twice as large, at one k-point. In gaps over 2 eV the levels moved by 0.3% of the gap on average, the relaxation energies by 1.5% of their mean and the barriers by 5% of theirs. In narrower gaps those were 1.3%, 7% and 27%, the last mostly in a few cases. Cross-sections typically moved under twofold, but at worst by over 10⁵ (in Ge). By the later, fuller set of those repeats, about one in nine distances between the minima, and one in seven Huang–Rhys factors, moved by 10% or more. Searching 26 crossings in all coordinates changed their barriers by about 20% of their mean, and lowered 5 by over 0.1 eV. In a small cell, VASP's HSE06 repeated 172 sums of the two relaxation energies to 0.3% of their mean in the wider gaps, and to 0.5% in the narrower. In one more it ended in another electronic state, and was 55% higher. A barrier that rests on an extended curve is rough. Searching 47 defects again, with three times the random moves, found a state that was over 0.1 eV lower at 5 of their 154 stable charges (3%), all in oxides.", "definitions": "Q is the mass-weighted distance along the straight line from the higher charge's minimum (x = 0) to the lower's (x = 1). A charge's relaxation energy is its energy at the other's structure above its own minimum. Its phonon energy is from the cell's curvature along Q about that minimum, and its Huang–Rhys factor counts the phonons in its relaxation. A barrier on the curves is the least classical energy at which the two states meet, with the carrier at its band's edge. Tunnelling or a crossing off the line can make a real activation energy far lower, and a repulsive centre's field adds to it. Marcus's is (released − λ)²/4λ, for the mean relaxation energy λ, where the two are within twofold. A capture is inverted if it releases more than the final charge's relaxation energy. Light's energies are vertical ones, between the level and that band's edge. They're given where they lie in the gap and both charges keep the carrier on the defect, and don't show that it glows. A width is at half height, for a Gaussian. It takes one vibration along the line for all those in the cell, and so is narrower than they would give wherever soft and stiff ones both take part. A cross-section is for direct capture by many phonons alone, into one final structure, and is the coefficient over √(3kT/m), with the density-of-states mass. It leaves out capture through excited or hydrogen-like states, other vibrations, Auger capture and light, so a real one can be far larger. The carrier is taken to be in its band, though many oxides trap holes by themselves. A host's atom between the sites, with an empty site beside it, has sometimes just swung aside by about 1 Å, with its bonds whole. A small v is a vacancy.", "band_gap_eV": {"HSE06": 3.77, "DD-r²SCAN": 5.0, "HISS": 5.04, "r²SCAN": 2.5}, "level_above_valence_band_eV": {"HSE06": 0.73, "DD-r²SCAN": 1.04, "HISS": 0.82, "r²SCAN": 0.39}, "distance_between_the_minima_u½Å": {"HSE06": 1.83, "DD-r²SCAN": 2.01, "HISS": 2.34, "r²SCAN": 1.01}, "longest_move_of_an_atom_Å": {"HSE06": 0.1, "DD-r²SCAN": 0.11, "HISS": 0.13, "r²SCAN": 0.06}, "part_of_each_relaxation_energy_from_ions_beyond_the_cell_eV": 0.32, "states": [{"charge": 1, "net_spin_μB": 0, "structure_in_HSE06": "One V lies on a 6-fold site of Ge, with 6 O at 1.76 to 1.93 Å.", "relaxation_energy_eV": {"HSE06": 0.84, "DD-r²SCAN": 0.9, "HISS": 0.96, "r²SCAN": 0.74}, "phonon_energy_meV": {"HSE06": 38, "DD-r²SCAN": 37, "HISS": 36, "r²SCAN": 59}, "Huang_Rhys_factor": {"HSE06": 17.0, "DD-r²SCAN": 19.0, "HISS": 22.0, "r²SCAN": 11.0}}, {"charge": 0, "net_spin_μB": 1, "structure_in_HSE06": "One V lies on a 6-fold site of Ge, with 6 O at 1.90 to 1.92 Å.", "relaxation_energy_eV": {"HSE06": 1.05, "DD-r²SCAN": 1.17, "HISS": 1.33, "r²SCAN": 0.77}, "phonon_energy_meV": {"HSE06": 42, "DD-r²SCAN": 41, "HISS": 39, "r²SCAN": 60}, "Huang_Rhys_factor": {"HSE06": 21.0, "DD-r²SCAN": 24.0, "HISS": 29.0, "r²SCAN": 11.0}}], "electron_capture": {"reaction": "V_Ge(+1) + e⁻ → V_Ge(0)", "centre": "attractive", "energy_released_eV": {"HSE06": 3.04, "DD-r²SCAN": 3.96, "HISS": 4.22, "r²SCAN": 2.11}, "Marcus's_barrier_eV": {"HSE06": 1.16, "DD-r²SCAN": 2.08, "HISS": 2.06, "r²SCAN": 0.62}, "emitted_light_eV": {"HSE06": 1.99, "DD-r²SCAN": 2.79, "HISS": 2.89, "r²SCAN": 1.35}, "its_width_at_0_K_eV": {"HSE06": 0.6, "DD-r²SCAN": 0.63, "HISS": 0.65, "r²SCAN": 0.56}, "absorbed_light_that_frees_the_carrier_eV": {"DD-r²SCAN": 4.86}, "doubts_on_the_cross_section": "An attractive centre often captures much faster through its hydrogen-like states.", "direct_multiphonon_cross_section_at_300_K_cm²": {"HSE06": 4e-23, "DD-r²SCAN": "under 1e-24", "HISS": "under 1e-24", "r²SCAN": 7.2e-21}, "in_HSE06": {"coupling_eV_per_u½Å": 0.0035, "coupling_taken_at": "V_Ge(0)", "Sommerfeld_factor_at_300_K": 6.5, "coefficient_at_300_K_cm³_per_s": 9e-16, "cross_section_cm²": {"150 K": 7.1e-24, "450 K": 3.3e-22}, "its_activation_energy_near_300_K_eV": 0.11}}, "hole_capture": {"reaction": "V_Ge(0) + h⁺ → V_Ge(+1)", "centre": "neutral", "energy_released_eV": {"HSE06": 0.73, "DD-r²SCAN": 1.04, "HISS": 0.82, "r²SCAN": 0.39}, "barrier_on_the_curves_eV": {"HSE06": 0.0, "DD-r²SCAN": 0.01, "HISS": 0.01, "r²SCAN": 0.04}, "Marcus's_barrier_eV": {"HSE06": 0.01, "DD-r²SCAN": 0.0, "HISS": 0.02, "r²SCAN": 0.04}, "emitted_light_eV": {"DD-r²SCAN": 0.14}, "absorbed_light_that_frees_the_carrier_eV": {"HSE06": 1.78, "DD-r²SCAN": 2.21, "HISS": 2.15, "r²SCAN": 1.16}, "doubts_on_the_cross_section": "The coupling along the line is very weak, as it is where symmetry forbids it, so other vibrations, or a band just past the edge, may carry the capture.", "direct_multiphonon_cross_section_at_300_K_cm²": {"HSE06": 3.4e-20, "DD-r²SCAN": 4.1e-20, "HISS": 5.2e-20, "r²SCAN": 2.8e-21}, "its_range_among_the_hybrids_in_decades": 0.2, "in_HSE06": {"coupling_eV_per_u½Å": 0.0001, "coupling_taken_at": "V_Ge(+1)", "Sommerfeld_factor_at_300_K": 1.0, "coefficient_at_300_K_cm³_per_s": 3.5e-13, "cross_section_cm²": {"150 K": 5.2e-20, "450 K": 2.5e-20}, "its_activation_energy_near_300_K_eV": -0.02}}, "agreement_between_methods": {"the_level_lies": {"in the gap's lower half": "HSE06, DD-r²SCAN, HISS and r²SCAN"}, "the_lower_barrier_on_the_curves_is": {"the hole's": "HSE06, DD-r²SCAN, HISS and r²SCAN"}, "the_electron's_capture_is": {"inverted": "HSE06, DD-r²SCAN, HISS and r²SCAN"}, "the_hole's_capture_is": {"not inverted": "HSE06, HISS and r²SCAN", "inverted": "DD-r²SCAN"}, "range_of_λ_among_the_hybrids_as_percent_of_its_mean": 19}, "atoms_in_HSE06": {"orbital_that_takes_the_carrier": "By Löwdin's projections at x = 0.5 and one k-point, which can make like atoms differ, it has 83% on V1 (mostly d), and 0% on the half of the atoms that is furthest from the defect.", "bonds_and_near_distances_that_change_most_Å_from_+1_to_0": ["O2–V1 1.764 → 1.904", "O1–V1 1.764 → 1.904", "Ge4–O2 2.035 → 1.903", "Ge3–O1 2.035 → 1.903", "Ge1–O1 1.952 → 1.868", "Ge2–O2 1.952 → 1.868"], "columns": "atom | place at x = 0, in Å from the defect's middle | move to x = 1, in Å | moments at x = 0 and 1, in μB | Bader charges likewise", "nearest_atoms": ["V1 | 0.00 0.00 0.00 | -0.07 -0.07 0.00 | 0.00 0.95 | 2.50 2.33", "O1 | 0.77 0.77 -1.39 | 0.02 0.02 -0.07 | 0.00 0.00 | -1.13 -1.26", "O2 | 0.77 0.77 1.39 | 0.03 0.02 0.07 | 0.00 0.00 | -1.13 -1.26", "O3 | 1.28 -1.41 0.00 | 0.01 -0.01 0.00 | 0.00 -0.01 | -1.23 -1.27", "O4 | -1.41 1.28 0.00 | -0.01 0.01 0.00 | 0.00 -0.01 | -1.23 -1.27", "O5 | -0.93 -0.93 -1.42 | 0.00 0.00 -0.05 | 0.00 0.00 | -1.24 -1.26", "O6 | -0.93 -0.93 1.42 | 0.00 0.00 0.05 | 0.00 0.00 | -1.24 -1.26", "Ge1 | -0.11 -0.11 -2.90 | 0.04 0.04 0.02 | 0.00 0.01 | 2.63 2.63", "Ge2 | -0.11 -0.11 2.90 | 0.04 0.04 -0.02 | 0.00 0.01 | 2.63 2.63", "Ge3 | 2.20 2.20 -1.43 | -0.07 -0.07 -0.01 | 0.00 0.00 | 2.63 2.63", "Ge4 | 2.20 2.20 1.43 | -0.07 -0.07 0.01 | 0.00 0.00 | 2.63 2.63"]}, "curves_in_HSE06": {"columns": "x | Q in u½Å | the cell's energy in eV above its own minimum, of V_Ge(+1) | of V_Ge(0). Brackets mark a point that the curve leaves out, as one charge's electrons are changing their state there or before it, and a dash one that wasn't obtained.", "points": ["-1.77 | -3.23 | 2.643 | (6.101)", "-0.95 | -1.74 | 0.636 | 2.945", "-0.50 | -0.92 | 0.161 | 1.687", "0.00 | 0.00 | 0.000 | 0.727", "0.25 | 0.46 | 0.035 | 0.405", "0.50 | 0.91 | 0.136 | 0.179", "1.00 | 1.83 | 0.521 | 0.000", "1.44 | 2.63 | 1.065 | 0.141", "1.91 | 3.49 | 1.874 | 0.608", "2.37 | 4.32 | 2.947 | 1.415", "2.83 | 5.17 | 4.364 | 2.623"]}, "host_crystal": {"primitive_cell_Å": ["0.0000 0.0000 2.8701", "4.4116 0.0000 0.0000", "0.0000 4.4116 0.0000"], "supercell_matrix": [[3, 0, 2], [-3, 2, 0], [-3, 0, 2]], "nearest_image_Å": 12.3, "means_over_directions_in_r²SCAN": {"optical_permittivity": 4.02, "static_permittivity": 13.1, "mean_longitudinal_optical_phonon_meV": 91}, "masses_of_one_band_and_valley_in_HSE06": {"electron": {"density_of_states": 0.27, "harmonic_mean": 0.27}, "hole": {"density_of_states": 1.3, "harmonic_mean": 1.3}}}, "run_times": ["HSE06 relaxation and search for lower electronic states in our DFT code, 3 runs (144 atoms): 23 to 30 s each on one H100.", "HSE06 in our DFT code: both charges' relaxations, the points of both curves, and the searches for lower electronic states (144 atoms): 159 s on one H100.", "HSE06 relaxation of the perfect supercell, and band edges in the primitive cell, in our DFT code (144 atoms): 15 s on one H100.", "HSE06 electron–phonon couplings with the band edges in our DFT code (144 atoms): 114 s on one H100.", "DD-r²SCAN in our DFT code: both charges' relaxations, the points of both curves, and the searches for lower electronic states (144 atoms): 256 s on one H100.", "DD-r²SCAN relaxation of the perfect supercell, and band edges in the primitive cell, in our DFT code (144 atoms): 16 s on one H100.", "HISS in our DFT code: both charges' relaxations, the points of both curves, and the searches for lower electronic states (144 atoms): 200 s on one H100.", "HISS relaxation of the perfect supercell, and band edges in the primitive cell, in our DFT code (144 atoms): 26 s on one H100.", "r²SCAN in our DFT code: both charges' relaxations, the points of both curves, and the searches for lower electronic states (144 atoms): 712 s on 32 vCPUs (AMD EPYC 9755).", "r²SCAN relaxation of the perfect supercell, and band edges in the primitive cell, in our DFT code (144 atoms): 33 s on 32 vCPUs (Intel Xeon)."]}